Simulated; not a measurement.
{"material": "amorphous SiO₂/largely crystalline HfO₂ with an oxide layer of 50% In and 50% Sn", "family": "dipole layers between amorphous silica and largely crystalline hafnia", "design": {"dopant": "Sn", "codopant": "In", "share": 50}, "added_cations_1e14_per_cm2": {"In": 3.63, "Sn": 3.63}, "method": "Learned potentials made this structure. NEP89 quenched the two films, and PET-MAD relaxed them, and then, with every mass set to 25 u, melted the middle of the stack at 5000 K, held it at 3200 K for 4.5 ps, cooled it to 1400 K in 9 ps and then to 100 K, and relaxed it. r²SCAN at 500 eV (PAW, Γ point, dipole correction) then relaxed it for up to 12 steps, towards 0.12 eV/Å. Atoms tagged 0 stayed where the potentials put them, and those tagged 2 moved as one body. The undoped stacks' and crystalline oxides' values were calculated beforehand in the DFT code, with the same PAW files. A threshold shift is the vacuum step of a blank, which is the same stack with a layer of HfO₂, less this stack's.", "check_against_measurements": "This method missed its check: for six elements, differences between mean shifts were 0.32 V off, where 0.25 was allowed and predicting no change gives 0.44. That supports a large change's direction, and not its size. The other quantities are unchecked. No measured shift was compared for In. No measured shift was compared for Sn.", "limits": "There is no silicon channel, gate metal or fixed charge, and the layer was put at the interface by hand. The potentials have no explicit long-range electrostatics. PET-MAD's energies favour large dipoles more than r²SCAN's do, so it probably exaggerates differences between layers. The slab's free faces can set its gap. The melt's height is fixed by an assumed volume for each oxide, which the added thickness mostly repeats.", "note": "This is one small glass. Its step scatters from glass to glass by 0.6 to 1.2 V, depending on the layer, so only the mean of many is a prediction. A state's shares are as the DFT code divides it among the atoms, and another division would give other shares.", "zero_of_the_shifts": "The blank only adds HfO₂ to HfO₂, which should shift nothing, yet its vacuum step lies 0.26 ± 0.05 V from that of the stack with no layer, for an unknown cause. So the zero of these shifts is unsure by about that much, and those from the blank were mostly more negative than the measured ones. This layer's mean shift is negative from the blank and positive from the stack with no layer, so the calculation doesn't show which way it moves a threshold.", "threshold_shift_of_all_cells_V": {"mean": -0.106, "standard_error": 0.069, "cells": 125, "mean_from_the_stack_with_no_layer": 0.149}, "r2SCAN": {"vacuum_step_hafnia_less_silica_eV": -2.01, "slab_gap_eV": 3.22, "highest_filled_state_shares": {"Si": 0.04, "O": 0.96, "Hf": 0.0, "In": 0.0, "Sn": 0.0}, "lowest_empty_state_shares": {"Si": 0.03, "O": 0.6, "Hf": 0.05, "In": 0.12, "Sn": 0.2}, "threshold_shift_V": 0.227, "largest_force_left_eV_per_angstrom": 0.107, "dopants": {"In": {"effective_coordination_number": 4.59, "oxygen_bond_angstrom": 2.106, "share_of_its_oxygens_on_Si": 0.71, "share_of_its_oxygens_on_Hf": 0.29}, "Sn": {"effective_coordination_number": 4.7, "oxygen_bond_angstrom": 2.006, "share_of_its_oxygens_on_Si": 0.37, "share_of_its_oxygens_on_Hf": 0.58}}, "Si_O_Si_bridges": 39, "oxygens_on_one_Si": 18, "O_O_bonds": 0}, "structure_from_the_learned_potentials": {"cell_angstrom": [10.5, 10.5, 29.0], "elements": "Si Si Si O O Si O Si O O O O O Si O Si O Si O O O Si O O Si O O O O O Si Si Si O Si Si O Si O O O O Si O Si O O O O O Si Si O O O Si Si O O O Si O O Si O O O O O O O O O O Hf O Hf Hf Hf O O Hf O O O O O O Hf Hf O Hf Hf O O Hf Hf O O Hf Hf Hf O O O Hf O Hf O Hf Hf O O O O O Hf O O Hf O O O O O O O O O O Hf O O O O O Hf O O Hf O O O Hf O O In In O Sn O Sn O O O O O O In In O O O Sn Sn O", "tags": "0111111110000101010111011111001000110011111001111100000000010000100101112111222211211221122121221212212121112212111211221111212112112221212222211111111111111111111111", "positions_angstrom": [[6.223, 4.49, 6.432], [5.764, 4.13, 9.511], [8.291, 2.802, 10.401], [3.162, 2.152, 12.27], [9.134, 8.055, 12.694], [10.409, 4.316, 11.553], [0.509, 4.542, 9.983], [9.94, 8.153, 14.083], [7.937, 1.676, 14.985], [4.187, 0.811, 5.781], [7.568, 8.087, 5.883], [6.368, 3.982, 7.96], [7.666, 4.291, 5.684], [3.91, 6.523, 10.432], [9.73, 7.758, 7.364], [4.544, 1.919, 11.412], [4.166, 2.169, 7.975], [5.225, 8.527, 15.073], [9.373, 4.705, 7.618], [9.946, 9.645, 14.712], [3.865, 3.719, 16.824], [4.865, 3.405, 15.555], [4.89, 8.663, 6.236], [9.519, 7.36, 18.35], [9.212, 7.103, 11.347], [4.777, 5.433, 9.549], [7.797, 7.141, 10.542], [6.688, 9.494, 10.418], [3.679, 10.112, 8.075], [10.27, 10.38, 7.092], [7.346, 10.495, 9.347], [9.988, 9.17, 8.105], [6.169, 7.696, 6.692], [6.127, 0.39, 8.257], [6.506, 7.959, 9.952], [2.168, 1.486, 13.394], [9.416, 6.224, 5.334], [9.2, 7.764, 5.829], [9.25, 2.882, 9.157], [1.101, 4.1, 12.559], [4.544, 4.107, 14.16], [10.483, 7.514, 10.435], [1.438, 8.182, 10.022], [8.571, 9.499, 8.783], [10.389, 3.931, 8.631], [5.088, 7.621, 10.656], [7.705, 1.292, 10.251], [7.138, 3.961, 10.381], [2.621, 7.112, 9.594], [6.34, 7.464, 15.562], [9.216, 4.729, 5.988], [3.746, 9.859, 6.455], [6.428, 7.874, 8.315], [5.076, 3.48, 5.826], [2.205, 9.547, 5.914], [0.645, 10.102, 5.758], [0.906, 2.618, 6.089], [0.977, 9.071, 8.726], [0.717, 1.18, 5.286], [4.795, 3.151, 10.406], [3.995, 2.358, 6.355], [5.842, 6.102, 6.394], [2.51, 2.918, 5.963], [4.596, 0.791, 8.738], [4.348, 0.718, 10.331], [0.59, 2.769, 7.709], [10.373, 3.712, 5.412], [1.976, 9.071, 11.248], [10.183, 8.895, 5.063], [9.508, 5.625, 11.892], [4.042, 7.776, 14.294], [3.319, 6.215, 11.916], [9.801, 4.68, 22.114], [6.13, 0.692, 18.291], [1.39, 3.466, 16.514], [1.0, 7.596, 13.981], [1.052, 0.545, 22.408], [6.301, 8.454, 23.504], [2.797, 3.207, 23.507], [6.301, 9.927, 22.115], [4.276, 3.195, 19.655], [9.891, 1.676, 19.516], [6.3, 1.955, 21.922], [6.492, 8.594, 18.156], [3.192, 0.539, 18.028], [4.549, 1.91, 23.88], [1.051, 1.915, 23.88], [9.971, 10.036, 18.863], [6.069, 2.062, 19.815], [9.801, 3.209, 23.507], [2.802, 9.93, 22.121], [10.061, 8.24, 20.067], [6.298, 3.206, 23.506], [10.008, 3.126, 15.952], [1.051, 7.163, 23.88], [9.804, 8.458, 23.509], [8.056, 3.254, 16.978], [2.801, 1.958, 21.921], [1.434, 2.684, 18.423], [4.551, 0.543, 22.406], [4.548, 5.792, 22.4], [7.854, 10.1, 18.556], [6.304, 7.204, 21.918], [4.432, 8.36, 19.679], [8.047, 1.911, 23.878], [7.743, 7.151, 16.87], [8.738, 1.407, 17.756], [2.779, 1.77, 19.649], [8.052, 7.16, 23.873], [1.05, 5.797, 22.404], [6.439, 7.282, 19.83], [1.047, 4.357, 23.933], [9.311, 3.493, 19.105], [1.092, 0.923, 20.355], [4.842, 1.716, 15.402], [4.549, 4.352, 23.928], [4.761, 4.821, 18.432], [0.822, 6.072, 20.195], [9.807, 1.96, 21.923], [2.802, 8.456, 23.507], [5.78, 1.673, 12.418], [6.403, 3.721, 15.953], [8.472, 9.175, 16.83], [8.012, 1.032, 20.235], [8.049, 4.353, 23.929], [8.111, 6.025, 20.254], [9.803, 9.93, 22.12], [7.994, 8.786, 20.156], [0.658, 5.212, 17.406], [6.3, 4.677, 22.115], [2.765, 7.109, 19.776], [3.207, 6.054, 18.175], [4.552, 7.158, 23.873], [2.8, 7.207, 21.92], [9.812, 7.209, 21.921], [2.838, 0.025, 13.857], [8.05, 5.792, 22.402], [1.473, 8.597, 19.801], [2.798, 4.68, 22.118], [8.051, 0.542, 22.407], [4.553, 9.6, 23.932], [8.049, 9.602, 23.932], [1.053, 9.606, 23.937], [9.747, 5.385, 18.953], [8.496, 5.237, 17.211], [4.699, 5.914, 20.291], [2.847, 4.768, 13.313], [9.959, 1.388, 14.647], [9.288, 3.103, 11.662], [6.283, 1.041, 14.184], [0.636, 1.296, 13.011], [0.948, 6.595, 15.947], [0.882, 0.745, 16.305], [2.243, 2.368, 14.828], [6.26, 6.166, 18.133], [1.406, 8.307, 16.793], [6.615, 3.453, 18.551], [4.479, 9.39, 16.329], [2.714, 8.484, 12.989], [3.011, 0.482, 15.923], [9.47, 7.128, 15.343], [4.519, 0.679, 20.275], [5.99, 9.637, 14.156], [10.421, 9.605, 16.84], [4.705, 9.764, 18.349], [1.894, 5.072, 15.19]]}, "structure_after_r2SCAN": {"cell_angstrom": [10.5, 10.5, 29.0], "elements": "Si Si Si O O Si O Si O O O O O Si O Si O Si O O O Si O O Si O O O O O Si Si Si O Si Si O Si O O O O Si O Si O O O O O Si Si O O O Si Si O O O Si O O Si O O O O O O O O O O Hf O Hf Hf Hf O O Hf O O O O O O Hf Hf O Hf Hf O O Hf Hf O O Hf Hf Hf O O O Hf O Hf O Hf Hf O O O O O Hf O O Hf O O O O O O O O O O Hf O O O O O Hf O O Hf O O O Hf O O In In O Sn O Sn O O O O O O In In O O O Sn Sn O", "tags": "0111111110000101010111011111001000110011111001111100000000010000100101112111222211211221122121221212212121112212111211221111212112112221212222211111111111111111111111", "positions_angstrom": [[6.223, 4.49, 6.432], [5.809, 4.144, 9.497], [8.297, 2.783, 10.399], [3.236, 2.182, 12.18], [9.191, 8.031, 12.554], [10.402, 4.273, 11.532], [0.526, 4.52, 9.981], [10.063, 8.071, 13.897], [8.057, 1.532, 14.791], [4.187, 0.811, 5.781], [7.568, 8.087, 5.883], [6.368, 3.982, 7.96], [7.666, 4.291, 5.684], [3.918, 6.512, 10.331], [9.73, 7.758, 7.364], [4.628, 1.92, 11.355], [4.166, 2.169, 7.975], [5.341, 8.4, 14.888], [9.373, 4.705, 7.618], [10.094, 9.561, 14.524], [3.996, 3.6, 16.601], [4.994, 3.281, 15.333], [4.89, 8.663, 6.236], [9.65, 7.241, 18.11], [9.21, 7.036, 11.247], [4.824, 5.441, 9.496], [7.77, 7.092, 10.499], [6.7, 9.48, 10.422], [3.679, 10.112, 8.075], [10.27, 10.38, 7.092], [7.345, 10.484, 9.338], [9.988, 9.17, 8.105], [6.169, 7.696, 6.692], [6.127, 0.39, 8.257], [6.498, 7.954, 9.941], [2.265, 1.378, 13.227], [9.416, 6.224, 5.334], [9.2, 7.764, 5.829], [9.251, 2.885, 9.157], [1.095, 4.064, 12.535], [4.664, 3.992, 13.95], [10.478, 7.401, 10.312], [1.426, 8.11, 9.955], [8.571, 9.499, 8.783], [10.389, 3.931, 8.631], [5.056, 7.639, 10.62], [7.708, 1.279, 10.24], [7.167, 3.964, 10.383], [2.625, 7.068, 9.49], [6.487, 7.365, 15.344], [9.216, 4.729, 5.988], [3.746, 9.859, 6.455], [6.428, 7.874, 8.315], [5.076, 3.48, 5.826], [2.205, 9.547, 5.914], [0.645, 10.102, 5.758], [0.906, 2.618, 6.089], [0.977, 9.071, 8.726], [0.717, 1.18, 5.286], [4.832, 3.161, 10.362], [3.995, 2.358, 6.355], [5.842, 6.102, 6.394], [2.51, 2.918, 5.963], [4.596, 0.791, 8.738], [4.37, 0.7, 10.325], [0.59, 2.769, 7.709], [10.373, 3.712, 5.412], [1.95, 8.981, 11.191], [10.183, 8.895, 5.063], [9.484, 5.574, 11.848], [4.135, 7.637, 14.17], [3.329, 6.157, 11.803], [9.964, 4.567, 21.849], [6.272, 0.604, 18.026], [1.542, 3.386, 16.292], [1.108, 7.487, 13.781], [1.215, 0.432, 22.142], [6.464, 8.34, 23.239], [2.96, 3.094, 23.241], [6.464, 9.814, 21.85], [4.45, 3.088, 19.404], [10.055, 1.56, 19.262], [6.463, 1.842, 21.656], [6.62, 8.502, 17.934], [3.331, 0.438, 17.806], [4.712, 1.797, 23.614], [1.214, 1.802, 23.614], [10.108, 9.924, 18.635], [6.233, 1.968, 19.559], [9.964, 3.096, 23.241], [2.965, 9.817, 21.856], [10.194, 8.133, 19.814], [6.461, 3.092, 23.241], [10.151, 3.026, 15.723], [1.214, 7.05, 23.615], [9.967, 8.344, 23.243], [8.208, 3.133, 16.726], [2.964, 1.844, 21.656], [1.588, 2.611, 18.203], [4.714, 0.43, 22.141], [4.711, 5.678, 22.134], [7.99, 9.998, 18.31], [6.467, 7.09, 21.652], [4.566, 8.244, 19.436], [8.21, 1.797, 23.612], [7.912, 7.03, 16.619], [8.897, 1.282, 17.501], [2.931, 1.685, 19.402], [8.215, 7.047, 23.608], [1.213, 5.683, 22.138], [6.582, 7.168, 19.572], [1.21, 4.244, 23.668], [9.46, 3.367, 18.853], [1.257, 0.81, 20.094], [4.952, 1.592, 15.214], [4.712, 4.238, 23.662], [4.923, 4.713, 18.171], [0.994, 5.925, 19.941], [9.97, 1.846, 21.658], [2.964, 8.342, 23.241], [5.883, 1.658, 12.322], [6.53, 3.599, 15.731], [8.614, 9.059, 16.605], [8.163, 0.921, 19.977], [8.212, 4.24, 23.664], [8.266, 5.909, 19.997], [9.966, 9.817, 21.854], [8.14, 8.674, 19.912], [0.794, 5.129, 17.166], [6.463, 4.564, 21.849], [2.901, 6.991, 19.509], [3.369, 5.949, 17.908], [4.715, 7.045, 23.608], [2.962, 7.094, 21.654], [9.974, 7.096, 21.655], [2.965, -0.071, 13.642], [8.212, 5.679, 22.137], [1.61, 8.469, 19.532], [2.961, 4.566, 21.853], [8.214, 0.428, 22.141], [4.716, 9.487, 23.666], [8.212, 9.489, 23.667], [1.216, 9.492, 23.671], [9.891, 5.259, 18.71], [8.647, 5.109, 16.968], [4.861, 5.796, 20.027], [2.95, 4.599, 13.106], [10.084, 1.297, 14.441], [9.292, 3.051, 11.668], [6.394, 0.902, 14.022], [0.746, 1.202, 12.802], [1.12, 6.509, 15.712], [1.023, 0.633, 16.116], [2.349, 2.247, 14.661], [6.417, 6.06, 17.882], [1.555, 8.218, 16.569], [6.79, 3.356, 18.32], [4.621, 9.278, 16.139], [2.861, 8.335, 12.818], [3.13, 0.341, 15.714], [9.611, 7.027, 15.145], [4.681, 0.56, 20.011], [6.055, 9.511, 13.927], [10.561, 9.501, 16.62], [4.846, 9.676, 18.141], [2.073, 4.981, 14.995]]}, "run_times": ["melt and quench of 2 cells with the learned potential PET-MAD, 64 runs (166 atoms): 2,500 to 6,075 s each on 4 vCPUs (AMD EPYC, Intel Xeon).", "r²SCAN relaxation, 127 runs (166 atoms): 131 to 1,155 s each on 16 vCPUs (AMD EPYC, Intel Xeon).", "HSE06 single point, 4 runs (166 atoms): 437 to 1,219 s each on 16 vCPUs (AMD EPYC, Intel Xeon)."]}